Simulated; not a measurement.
{"formula": "Ca2AgWO6", "space_group": "P1", "property": "refractive index and optical absorption", "method": {"name": "r²SCAN by independent particles, moved to HSE06's gap, without excitons, local fields, phonons or spin–orbit coupling", "program": "dft", "known_error": "We have no test on magnets, and in our tests on 54 other crystals with direct gaps over 1.2 eV, it missed the refractive index measured below the gap by 3% on average."}, "notes": ["The onsets share the error of HSE06's gap. We have no test on such magnets, and in our tests on 44 magnetic insulators of 3d metals HSE06 missed the measured gap by 0.7 eV on average.", "The remaining notes are on the crystal's structure and ground state.", "r²SCAN can choose the wrong magnetic order, or give one to a crystal that really has none."], "caution": "Some of these results are doubtful; see the notes after them.", "structure": {"cell": {"a": 5.46, "b": 5.65, "c": 5.755, "alpha": 118, "beta": 118.6, "gamma": 90.07}, "sites": [["Ag", "1a", 0, 0, 0], ["Ca", "1a", 0.2634, 0.822, 0.5456], ["Ca", "1a", 0.7697, 0.3271, 0.5391], ["W", "1a", 0.4893, 0.479, 0.9805], ["O", "1a", 0.1302, 0.196, 0.8239], ["O", "1a", 0.236, 0.6857, 0.8613], ["O", "1a", 0.3808, 0.2267, 0.556], ["O", "1a", 0.5707, 0.6442, 0.3855], ["O", "1a", 0.695, 0.2116, 0.0655], ["O", "1a", 0.8194, 0.6913, 0.0699]], "relaxed_in": "r²SCAN", "starting_structure": "a calculated one from the Materials Project"}, "values": {"refractive_index_at_long_wavelengths": 2.41, "electronic_permittivity": 5.84, "refractive_index_at_589_nm": 1.97, "refractive_index_at_589_nm_by_polarisation": {"at 35° from a": 1.38, "at 32° from b": 2.12, "at 33° from c": 2.39}, "birefringence_at_long_wavelengths": 0.454, "birefringence_at_589_nm": 1.009, "abbe_number": null, "onset_of_direct_absorption_at_1_per_μm_eV": 1.91, "onset_above_band_gap_eV": 0.07, "onset_of_direct_absorption_at_10_per_μm_eV": 1.92, "direct_absorption_at_589_nm_per_μm": 7.2, "efficiency_of_an_ideal_solar_cell_0.5_μm_thick_by_direct_absorption_percent": 23.5}, "ground_state": {"method": "r²SCAN", "program": "dft", "energy_above_hull_meV_per_atom": 101, "magnetic_order": "antiferromagnetic"}, "notes_on_the_results": {"notes": ["Every transition is moved up by 1.16 eV, which makes the least direct gap 1.91 eV, as in HSE06. The band gap in HSE06 is 1.85 eV, and without phonons nothing is absorbed between the two.", "The transition across r²SCAN's least direct gap is weak: its Kane energy 2|p|²/m is 0.12 eV, as a mean over polarisations. No transition at that point up to 3.0 eV higher has a mean Kane energy of 1 eV. But absorption is strong just above that gap, so the transition across the least direct gap doesn't describe the edge.", "Up to 9 eV, the mean ε₂, smoothed by 0.1 eV, has peaks of 6.0 at 2.0 eV, 5.1 at 3.0 eV and 5.2 at 6.5 eV.", "Light of 589 nm lies above the direct gap, so the index there is the real part of a complex one, which we haven't tested and which can change fast with the wavelength. The mean index doesn't rise from 656 nm to 486, where it is 3.56 and 2.42, so it has no Abbe number.", "The mean indices, the absorption, its onsets and the efficiency are from n and k averaged over the three principal polarisations, whose permittivities are the eigenvalues of the complex tensor. The electronic permittivity is the mean of those eigenvalues in the static limit, and so needn't be the mean index squared. At 589 nm the three polarisations have indices of 1.40, 2.12 and 2.38, and coefficients 4πk/λ of 13, 7.9 and 0.89 per μm. The principal polarisations aren't all linear here, so their indices differ from those of linear ones, which give the birefringence. Where the polarisations differ much, a real film or powder can be far from their mean, depending on its grains' size and orientation.", "Sunlight (AM1.5G) offers 18.4 mA/cm² above the band gap of 1.85 eV, of which a film 500 nm thick on a mirror, with no reflection at its front, absorbs 16.5 by direct transitions. With only the radiative loss of a perfect absorber with that gap, a film's efficiency would be 23.5%. That is as uncertain as the absorption near the edge.", "The shift exceeds the gap that it corrects, so the strength of the absorption near the edge is uncertain. Where that absorption is strong, the index is uncertain too, even at long wavelengths. In a magnet one shift for all transitions is crude, and those within an ion's own shell, which colour many such crystals, are missing. If p, d or f levels of W form a band edge, spin–orbit coupling mixes them, which can brighten a weak or forbidden transition, though not one that parity forbids.", "The remaining notes are on the crystal's structure and ground state.", "Another structure of this formula, one from the Materials Project in space group P2_1/c, lies 24 meV per atom below the crystal.", "Without a U, the gap in r²SCAN of a compound with moments on an open d shell can be several times too narrow."]}, "run_times": {"this_property": ["HSE06 single point with band energies (20 atoms, 32 k-points, bands at 7 k-points, spin-polarised): 81 s on 16 vCPUs (AMD EPYC).", "r²SCAN single point with independent-particle optics (20 atoms, 168 k-points, 84-point k-mesh for the optics, 177 bands, k·p interpolation between the k-points, spin-polarised): 1.8 min on 16 vCPUs (AMD EPYC).", "r²SCAN single point with independent-particle optics (20 atoms, 168 k-points, 1 k-point for the optics, 56 empty bands, spin-polarised): 1.9 min on 16 vCPUs (AMD EPYC).", "Together these used 80 vCPU-minutes."]}}